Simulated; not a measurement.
{"formula": "Ba3Sr2Ca4Mg3Si6O24", "space_group": "P3", "property": "effective masses", "method": {"name": "r²SCAN without spin–orbit coupling or phonons, as the bare bands' conductivity masses, averaged over each edge's carriers at 300 K", "program": "The DFT code and BoltzTraP2 26.3.1", "known_error": "We have no test on bands as narrow as its holes', whose masses depend strongly on the functional, and whose real carriers often hop as small polarons, while in our tests the electrons' masses of 12 semiconductors were 8% off HSE06's."}, "notes": ["A carrier's mass is the harmonic mean over directions.", "The distance to the next band is the least at one k-point, among the states within 0.1 eV of the edge.", "A density-of-states mass gives the effective density of states at 300 K, and can lie under the conductivity mass where a band isn't parabolic.", "The calculated cell is nearly 3 copies of a smaller one. That folds the bands, so the next band can be the same one, brought from another wavevector.", "The remaining notes are on the crystal's structure and ground state.", "The gap in r²SCAN is typically 20 to 30% too narrow, by our tests."], "structure": {"cell": {"a": 5.449, "c": 20.647}, "sites": [["Ba", "1a", 0, 0, 0], ["Ba", "1a", 0, 0, 0.3302], ["Ba", "1a", 0, 0, 0.6644], ["Sr", "1b", "1/3", "2/3", 0.5495], ["Sr", "1b", "1/3", "2/3", 0.8856], ["Ca", "1b", "1/3", "2/3", 0.2184], ["Ca", "1c", "2/3", "1/3", 0.1121], ["Ca", "1c", "2/3", "1/3", 0.4425], ["Ca", "1c", "2/3", "1/3", 0.7766], ["Mg", "1a", 0, 0, 0.1661], ["Mg", "1a", 0, 0, 0.4961], ["Mg", "1a", 0, 0, 0.8317], ["Si", "1b", "1/3", "2/3", 0.0773], ["Si", "1b", "1/3", "2/3", 0.4047], ["Si", "1b", "1/3", "2/3", 0.741], ["Si", "1c", "2/3", "1/3", 0.2556], ["Si", "1c", "2/3", "1/3", 0.5881], ["Si", "1c", "2/3", "1/3", 0.9234], ["O", "1b", "1/3", "2/3", 0], ["O", "1b", "1/3", "2/3", 0.3272], ["O", "1b", "1/3", "2/3", 0.6637], ["O", "1c", "2/3", "1/3", 0.0013], ["O", "1c", "2/3", "1/3", 0.3335], ["O", "1c", "2/3", "1/3", 0.666], ["O", "3d", 0.1147, 0.3549, 0.1088], ["O", "3d", 0.1204, 0.3531, 0.7726], ["O", "3d", 0.123, 0.3534, 0.4369], ["O", "3d", 0.3502, 0.1978, 0.5558], ["O", "3d", 0.3499, 0.1989, 0.8913], ["O", "3d", 0.3551, 0.2391, 0.2238]], "relaxed_in": "r²SCAN", "starting_structure": "a calculated one from the Materials Project"}, "values": {"electron_mass_mₑ": 0.44, "electron_masses_by_direction_mₑ": {"in the ab plane": 0.41, "along c": 0.52}, "electron_density_of_states_mass_mₑ": 0.43, "effective_density_of_conduction_states_at_300_K_per_cm3": 7.2e+18, "distance_to_the_next_conduction_band_eV": 0.17, "hole_mass_mₑ": 14, "hole_masses_by_direction_mₑ": {"in the ab plane": 17, "along c": 9.9}, "hole_density_of_states_mass_mₑ": 9.1, "effective_density_of_valence_states_at_300_K_per_cm3": 6.9e+20, "distance_to_the_next_valence_band_eV": 0.0}, "ground_state": {"method": "r²SCAN", "program": "dft", "energy_above_hull_meV_per_atom": 5, "magnetic_order": "none"}, "run_times": {"this_property": ["r²SCAN single point with band energies, 7 runs (42 atoms, 36 k-points): from 11 s (bands at 1 k-point) to 4.1 min (bands at 320 k-points) on 16 vCPUs (AMD EPYC), summing to 13 min.", "BoltzTraP2, band interpolation and Boltzmann transport (42 atoms, 14 bands, 470 irreducible k-points): 32 s on 4 vCPUs (AMD EPYC).", "Together these used 3.5 vCPU-hours."]}}